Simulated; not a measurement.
{"formula": "Ga2Sn2S5", "space_group": "Pna2_1", "property": "a calculation that gave no result", "of": "a U for most anions' p and metals' d shells, and the gap", "method": {"name": "ACBN0, starting from the crystal as relaxed in r²SCAN", "program": "Octopus 16.4", "in_general": "ACBN0 gives most anions' p shells and most metals' filled or filling d shells a U, from their Hartree–Fock energy, self-consistently in PBEsol without spin–orbit coupling. Its orbitals aren't orthogonalised, which can change gaps by 1 eV. A magnet starts from its ground state's order, and its orbitals' states aren't searched. On 67 crystals, four magnetic, our tests missed measured gaps by 0.5 eV on average, and by up to 2.4. Our own scripts read the gaps from them."}, "notes": ["Its times may leave out other runs that it had begun."], "structure": {"cell": {"a": 12.554, "b": 6.328, "c": 10.973}, "sites": [["Ga", "4a", 0.1815, 0.1546, 0], ["Ga", "4a", 0.2307, 0.6471, 0.1663], ["Sn", "4a", 0.0215, 0.4469, 0.5256], ["Sn", "4a", 0.0377, 0.0496, 0.297], ["S", "4a", 0.0059, 0.1438, 0.0588], ["S", "4a", 0.0597, 0.6469, 0.2416], ["S", "4a", 0.1736, 0.9802, 0.8157], ["S", "4a", 0.2131, 0.4904, 0.6424], ["S", "4a", 0.228, 0.4956, 0.9799]], "relaxed_in": "r²SCAN", "starting_structure": "a measured one from the Crystallography Open Database"}, "notes_on_the_results": {"notes": ["The calculation was stopped at our limit on time or memory, which doesn't show that ACBN0 fails here."]}, "run_times": {"this_calculation": ["Octopus, PBEsol ACBN0 self-consistent DFT+U ground state, unfinished (36 atoms, 16 k-points, 38×66×74 real-space grid): 5.8 h on 60 vCPUs (Intel Xeon)."]}}